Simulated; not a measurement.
{"formula": "PbAl12O19", "space_group": "P6_3/mmc", "property": "dielectric response", "method": {"name": "r²SCAN perturbation theory, at 0 K", "program": "dft", "known_error": "In our tests of r²SCAN on salts of Pb or Bi, without spin–orbit coupling, no electronic permittivity under 10 was compared with a measurement."}, "notes": ["The indices and the reflectance, at normal incidence, hold well below the gap and above the vibrations, and the polarisability is by Clausius and Mossotti's relation. A single permittivity is a mean over directions, and the single index and the reflectance follow from the mean electronic permittivity. The principal indices are listed lowest first, and the birefringence is their spread.", "Tensors have x along a and y in the plane of a and b, and a Born tensor is that of the atom at its site's listed position, with a row for each direction of the field. An element's sites are numbered in the structure's order.", "The listed frequencies are harmonic, at Γ and transverse, with each degenerate set given once, and a negative one is imaginary. Stability away from Γ wasn't calculated.", "The remaining notes are on the crystal's structure and ground state.", "The gap in r²SCAN is typically 20 to 30% too narrow, by our tests.", "With spin–orbit coupling a gap in r²SCAN is usually too narrow, so it needn't be nearer the real one than the gap without."], "caution": "The crystal's structure or ground state is in some doubt; see the notes after the results.", "values": {"static_permittivity": null, "electronic_permittivity": 3.41, "ionic_permittivity": null, "refractive_index": 1.85, "principal_refractive_indices": [1.83, 1.855, 1.855], "birefringence": 0.025, "reflectance_below_the_gap": 0.088, "electronic_polarisability_Å3_per_formula_unit": 31.5, "static_permittivity_tensor": null, "electronic_permittivity_tensor": [[3.44, 0, 0], [0, 3.44, 0], [0, 0, 3.35]], "born_charges_e": [{"site": "Pb", "mean": 3.7, "tensor": [[3.79, 0, 0], [0, 3.79, 0], [0, 0, 3.52]]}, {"site": "Al1", "mean": 2.95, "tensor": [[2.77, 0, 0], [0, 2.77, 0], [0, 0, 3.31]]}, {"site": "Al2", "mean": 2.89, "tensor": [[2.8, 0, 0], [0, 2.8, 0], [0, 0, 3.08]]}, {"site": "Al3", "mean": 3.04, "tensor": [[2.92, 0, 0], [0, 2.92, 0], [0, 0, 3.28]]}, {"site": "Al4", "mean": 3.01, "tensor": [[3.15, 0, 0], [0, 3.15, 0], [0, 0, 2.73]]}, {"site": "Al5", "mean": 2.91, "tensor": [[2.75, 0, 0], [0, 3.09, 0.1], [0, 0.17, 2.89]]}, {"site": "O1", "mean": -1.92, "tensor": [[-1.83, 0, 0], [0, -1.83, 0], [0, 0, -2.09]]}, {"site": "O2", "mean": -2.06, "tensor": [[-1.84, 0, 0], [0, -1.84, 0], [0, 0, -2.5]]}, {"site": "O3", "mean": -2.2, "tensor": [[-2.62, 0, 0], [0, -2.36, 0], [0, 0, -1.63]]}, {"site": "O4", "mean": -2.04, "tensor": [[-1.87, 0, 0], [0, -2.16, 0.13], [0, 0.07, -2.1]]}, {"site": "O5", "mean": -2.04, "tensor": [[-1.88, 0, 0], [0, -2.15, -0.07], [0, -0.16, -2.1]]}], "infrared_active_frequencies_cm-1": [-117, 56, 91, 193, 254, 287, 314, 334, 343, 370, 386, 418, 437, 452, 459, 495, 527, 552, 566, 586, 610, 669, 683, 689, 692, 727, 733, 763, 779, 833], "permittivity_that_each_adds": null, "other_optical_frequencies_cm-1": [-91, 46, 75, 101, 103, 138, 142, 206, 208, 217, 229, 231, 241, 245, 269, 270, 276, 279, 287, 289, 314, 315, 320, 321, 324, 335, 335, 335, 337, 340, 344, 346, 347, 356, 376, 382, 390, 394, 394, 418, 426, 429, 434, 435, 437, 446, 459, 467, 487, 515, 523, 524, 527, 541, 553, 553, 564, 565, 586, 588, 589, 609, 617, 619, 622, 632, 632, 632, 632, 638, 639, 658, 658, 676, 676, 677, 681, 682, 683, 690, 694, 723, 729, 734, 758, 758, 762, 779, 799, 801, 810, 814, 839, 858, 864, 882], "highest_polar_longitudinal_frequency_cm-1": 892}, "structure": {"cell": {"a": 5.579, "c": 21.957}, "sites": [["Pb", "2c", "1/3", "2/3", 0.25], ["Al", "2a", 0, 0, 0], ["Al", "2b", 0, 0, 0.25], ["Al", "4f", "1/3", "2/3", 0.5285], ["Al", "4f", "1/3", "2/3", 0.6904], ["Al", "12k", 0.168, 0.336, 0.1085], ["O", "4e", 0, 0, 0.1494], ["O", "4f", "1/3", "2/3", 0.0541], ["O", "6h", 0.8179, 0.6358, 0.25], ["O", "12k", 0.1547, 0.3094, 0.5519], ["O", "12k", 0.4986, 0.9972, 0.1474]], "relaxed_in": "r²SCAN", "starting_structure": "a calculated one from the Materials Cloud three-dimensional crystals database, as copied in the data set Massive Atomic Diversity"}, "ground_state": {"method": "r²SCAN", "program": "dft", "energy_above_hull_meV_per_atom": 6, "magnetic_order": "none"}, "notes_on_the_results": {"notes": ["The static permittivity is too unsure to count as a result. A vibration at Γ is imaginary, at 117i cm⁻¹, so in r²SCAN the crystal would distort, unless zero-point motion or heat holds it. The ions' response holds only at a minimum. Moving the atoms along the vibration at 117i cm⁻¹ would lower the space group to P6_3mc. From the electrons and the real vibrations alone, the static permittivity would be 18.7 in the plane of a and b and 20.4 along c, with a mean of 19.3. That leaves out a polar vibration that came out imaginary or at zero, so a real crystal's value may be far higher for a field along that vibration's dipole.", "The lowest optical vibration's kinetic energy is 85% Al, and the highest one's 57% O and 43% Al.", "By site, the lowest vibration's kinetic energy is 84% Al2.", "The structure's symmetry forbids piezoelectricity.", "The remaining notes are on the crystal's structure and ground state.", "The ground state's band edges weren't searched for again with spin–orbit coupling, so its gap with that may be too wide."]}, "run_times": {"this_property": ["r²SCAN DFPT Γ-point phonons, permittivity and Born charges with their ground state (64 atoms, 32 k-points, further k-points of its own for the field's response): 5.8 min on 16 vCPUs (Intel Xeon)."]}}